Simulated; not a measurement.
{"formula": "Y6RhIr5", "space_group": "Cmmm", "property": "relaxed structure and formation energy", "method": {"name": "r²SCAN", "program": "our DFT code", "known_error": "On alloys and other crystals with few anions or none in our tests, it missed measured formation enthalpies by 0.05 eV per atom and volumes by 1.5% on average. Its competing phases and elements may have used any of our builds. Put on one zero, their energies agreed within 0.13 meV per atom in nine of ten, but about one magnetic run in fifty ended in another state."}, "notes": ["A learned potential took the relaxation's first steps, and DFT finished it. No distortion of lower symmetry was looked for, except any that an order of spins or orbitals brings, so the crystal may be unstable against one.", "The values with spin–orbit coupling rest on a further run, with no atom moved and the spins started along c. All the others leave it out. In our tests on six compounds, our DFT code and VASP differed by 0.01 eV per atom on average in the coupling's effect on the formation energy.", "The hull is built from a list of measured and predicted phases of these elements, in the same method. Most of those were relaxed by a learned potential and then loosely by DFT, which in a few left the potential's cell as it was.", "In our tests the cohesive energies of 22 transition metals missed by 0.4 eV per atom on average, and a compound carries its elements' errors in proportion.", "The states at the Fermi level are averaged over about 0.1 eV.", "A label such as Y1 counts that element's sites, in the structure's order.", "The formation energy is relative to hcp Y (ferromagnetic in r²SCAN, unlike the real metal; the moments lower that metal by about 40 meV per Y atom), fcc Rh and fcc Ir.", "Our list of phases has no other structure of this formula, so none was compared."], "caution": "Some of these results are doubtful; see the notes after them.", "values": {"formation_energy_eV_per_atom": -0.87, "energy_above_hull_meV_per_atom": 1, "cohesive_energy_eV_per_atom": 6.35, "band_gap_eV": 0.0, "states_at_fermi_level_per_eV_per_atom": 0.28, "unenhanced_sommerfeld_coefficient_mJ_per_K2_per_mol_of_atoms": 0.66, "density_g_per_cm3": 11.08, "volume_Å3_per_atom": 19.94, "magnetic_order": "antiferromagnetic", "kind_of_order_is_decided_in_this_method": false, "net_moment_μB_per_formula_unit": 0.0, "formation_energy_with_spin_orbit_eV_per_atom": -0.848, "band_gap_with_spin_orbit_eV": 0.0, "states_at_fermi_level_with_spin_orbit_per_eV_per_atom": 0.28, "dimensions_of_bonding": 3, "is_polar": false, "nearest_neighbours_Å": {"Y–Ir": 2.95, "Y–Rh": 2.96}, "neighbours": {"Y1": "6 Ir (2 at 2.95 and 4 at 2.96 Å), 2 Rh at 2.96 Å and 6 Y (4 at 3.41, 1 at 3.43 and 1 at 3.44 Å)", "Y2": "7 Ir (6 at 2.96 and 1 at 2.97 Å), 1 Rh at 2.96 Å and 6 Y at 3.40 to 3.44 Å", "Rh": "8 Y at 2.96 Å and 6 Ir (4 at 3.40 and 2 at 3.43 Å)", "Ir1": "8 Y at 2.96 Å, 4 Ir at 3.41 Å and 2 Rh at 3.43 Å", "Ir2": "8 Y (2 at 2.95, 4 at 2.96 and 2 at 2.97 Å), 2 Rh at 3.40 Å and 4 Ir (2 at 3.42 and 2 at 3.43 Å)", "Ir3": "8 Y at 2.96 Å and 6 Ir (2 at 3.40, 2 at 3.41 and 2 at 3.43 Å)"}, "lowest_mixture_of_other_formulas": [{"formula": "Y4RhIr3", "space_group": "P4/mmm", "share_of_atoms": 0.667, "formation_energy_eV_per_atom": -0.875, "structure_is_from": "Alexandria"}, {"formula": "Y4Ir3", "space_group": "R-3m", "share_of_atoms": 0.233, "formation_energy_eV_per_atom": -0.859, "structure_is_from": "Alexandria"}, {"formula": "YIr2", "space_group": "Fd-3m", "share_of_atoms": 0.1, "formation_energy_eV_per_atom": -0.872, "structure_is_from": "the Materials Project"}], "energy_above_that_mixture_meV_per_atom": 1}, "structure": {"cell": {"a": 4.818, "b": 14.461, "c": 6.87}, "sites": [["Y", "4k", 0, 0, 0.2505], ["Y", "8n", 0, 0.3331, 0.2499], ["Rh", "2b", 0.5, 0, 0], ["Ir", "2c", 0.5, 0, 0.5], ["Ir", "4i", 0, 0.1659, 0], ["Ir", "4j", 0, 0.1669, 0.5]], "relaxed_in": "r²SCAN", "before_relaxation": {"source": "a calculated one from the Alexandria database", "space_group": "Cmmm", "cell": {"a": 4.768, "b": 14.315, "c": 7.131}, "sites": [["Y", "4k", 0, 0, 0.2507], ["Y", "8n", 0, 0.3328, 0.2499], ["Rh", "2b", 0.5, 0, 0], ["Ir", "2c", 0.5, 0, 0.5], ["Ir", "4i", 0, 0.166, 0], ["Ir", "4j", 0, 0.167, 0.5]]}}, "notes_on_the_results": {"notes": ["The relaxed crystal is itself among the listed phases, one from Alexandria.", "The magnetic order is undecided, since the lowest states are too close to rank with confidence. DFT often gives a metal weak moments that the real one lacks, so this one's may not be real.", "In its magnetic order, a distortion strains the crystal by up to 0.5%, which is averaged out in the structure that is given."]}, "run_times": {"relaxation_and_ground_state": ["The learned potential PET-MAD, first guess at the structure, which DFT may not use (12 atoms): 11 s on 4 vCPUs (AMD EPYC).", "Our DFT code, r²SCAN single point, 6 runs (12 atoms): from 14 s (144 k-points, light settings) to 79 s (144 k-points, spin-polarised, light settings) on 4 vCPUs (AMD EPYC), summing to 3.3 min.", "Our DFT code, r²SCAN single point, 17 runs (spin-polarised): from 14 s (12 atoms, 192 k-points, light settings) to 3.3 min (24 atoms, 210 k-points) on 16 vCPUs (AMD EPYC), summing to 17 min.", "Our DFT code, r²SCAN relaxation, 5 runs (spin-polarised): from 24 s (12 atoms, 160 k-points, 4 steps) to 2.6 min (24 atoms, 210 k-points, 5 steps) on 16 vCPUs (AMD EPYC), summing to 5.4 min.", "Our DFT code, r²SCAN single point with band energies (24 atoms, 210 k-points, bands at 155 k-points, spin-polarised): 2.2 min on 16 vCPUs (AMD EPYC).", "Our DFT code, r²SCAN single point with density of states (24 atoms, 48 k-points, 384-point k-mesh for the density of states, spin-polarised): 81 s on 16 vCPUs (AMD EPYC).", "Our DFT code, r²SCAN+SOC single point with density of states (24 atoms, 48 k-points, 384-point k-mesh for the density of states): 3.9 min on 16 vCPUs (AMD EPYC).", "Together these used 8.2 vCPU-hours."]}}